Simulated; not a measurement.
{"material": "MgTl", "space_group": "Pm-3m (221)", "method": "Plane-wave PAW DFT in our DFT code, on a perfect, fully ordered crystal, which may really be disordered, or stable only at another pressure or temperature. The main method, r²SCAN, relaxed it at 0 K within its space group, and searched its primitive cell for a lower electronic or magnetic state. Its Fermi surface is in r²SCAN, PBEsol, LAK (the meta-GGA of Lebeda, Aschebrock and Kümmel), HSE06 and r²SCAN with spin–orbit coupling, all from that structure and any moments, with no further search. Spin–orbit coupling is left out unless it's named. The interpolated bands were cut into sheets at a row of energies, for a thermal mean at 295 K, and Chambers's formula was summed over the electrons' semiclassical orbits on them, without magnetic breakdown. Except in any section on phonons, the scattering isn't calculated. Every state is assumed to have either the same mean free path λ or the same relaxation time, whose size then cancels from the weak-field Hall coefficient.", "definitions": "The Hall tensor R is that of E = (R B) × J, and is negative for electrons. Its mean is a third of its trace. The Hall density is 1/|eR|, from that mean, and counts the carriers only for a single round pocket. ρλ is the resistivity times an equal path, and its mean is that of the mean conductivity. The Hall mobility is the size of the mean R over the mean resistivity, so in an anisotropic metal it mixes directions. It's left out where the anisotropy is extreme, or puts it above the mobility for every choice of axes. The ballistic conductance is per area of the named plane. x lies along a, y in the plane of a and b, and z at right angles to both.", "tests": "Our tests, as shares of a Hall tensor's largest component (or of 0.5e-10 m³/C, if that is more), for assumed scattering: in the main method, finer meshes and sheets moved about 4,000 metals' tensors at 0 K by a median 0.3%, about one in 100 by over 10%, and the worst by 56%. Our own sum over the triangles stands in for the orbits where the usual sheets failed, where ρλ differs over tenfold between directions, or where the tensors at 0 and 295 K lie very far apart. In PBEsol, VASP with BoltzTraP2 repeated 131 cells of up to 8 atoms within a median 2.5% for equal paths and 5% for equal times, though a tenth were over about 20% off, and the worst 73%. The finer settings moved the mean transverse magnetoresistance at 100 T nm by a median 0.3% of itself and up to 20%, where it's over 0.001%. HSE06's k-mesh is twice as coarse as the others', and neither it nor the phonons' meshes were tested.", "lab_check": "Our Hall coefficients missed their lab check, which was fixed beforehand for equal paths. In 15 nonmagnetic compounds at room temperature, two of them silicides and none an aluminide, the main method's differed from the measured ones by a median 59%, with one sign wrong, and 5 of 14 elements' signs were wrong too. For equal times the compounds' differed by 57%, with no sign wrong. With the phonons' own scattering they differed by 39%, with no sign wrong, in the 14 that gave a value. Most of the measurements are of films or were read off figures, and three doubtful ones were left out. Other studies of three of our worst misses, which we looked for only afterwards, differ from those used by up to tenfold and lie nearer to ours, so these figures may overstate our errors up to twofold.", "series": ["The Mg–Tl system: Hall coefficients", "Crystals in Pm-3m with 1 Tl and 1 X in the primitive cell: Hall coefficients", "Crystals in Pm-3m with 1 Mg and 1 X in the primitive cell: Hall coefficients"], "doubts": ["Some of these results are doubtful; see the notes after them."], "with_the_phonons'_scattering": {"method": "The linearised Boltzmann equation was solved at 295 K, at each functional's own 0 K lattice and without spin–orbit coupling, with harmonic phonons and their couplings from density-functional perturbation theory. It leaves out thermal expansion, anharmonicity, defects and all other scattering. The mean free path is ρλ over the resistivity, averaged over three axes.", "doubts": ["Some of these results are doubtful; see the notes after them."], "by_method": {"r²SCAN": {"Hall_coefficient_1e-10_m3_C": -0.027, "resistivity_uohm_cm": 8.62, "mean_free_path_nm": 10.3, "cell_lengths_A": [3.632, 3.632, 3.632]}, "PBEsol": {"Hall_coefficient_1e-10_m3_C": -0.079, "resistivity_uohm_cm": 9.02, "mean_free_path_nm": 9.63, "Hall_mobility_cm2_V_s": 0.87, "cell_lengths_A": [3.619, 3.619, 3.619]}, "RPBE": {"Hall_coefficient_1e-10_m3_C": -0.62, "resistivity_uohm_cm": 13.9, "mean_free_path_nm": 7.04, "Hall_mobility_cm2_V_s": 4.5, "cell_lengths_A": [3.747, 3.747, 3.747]}}, "the_resistivity's_lab_check": "This method missed its lab check. At room temperature the main method differed from the measured phonon-limited resistivities of 10 compounds by a factor of 1.6 on average (7 too low). Studies of one compound can differ by 70%. It differed from 16 less certain values, most of which include defects' resistance, by a factor of 1.9 on average (15 too low).", "notes_on_the_results": {"doubts": ["In r²SCAN and PBEsol the program puts the Hall tensor's numerical error at over 5%."]}}, "Hall_coefficient_at_295_K_for_assumed_scattering_1e-10_m3_C": {"r²SCAN": {"equal_mean_free_paths": -0.505, "equal_relaxation_times": -0.428}, "PBEsol": {"equal_mean_free_paths": -0.724, "equal_relaxation_times": -0.477}, "LAK": {"equal_mean_free_paths": -0.762, "equal_relaxation_times": -0.569}, "HSE06": {"equal_mean_free_paths": -0.638, "equal_relaxation_times": -0.425}, "r²SCAN with spin–orbit coupling": {"equal_mean_free_paths": -0.622, "equal_relaxation_times": -0.231}}, "its_mean_for_equal_paths": {"sign": "All 5 methods with a value have it negative, though they share that assumption.", "range_across_methods_1e-10_m3_C": 0.257, "as_percent_of_their_mean_size": 40.0}, "from_that_mean": {"r²SCAN": {"sign": "as of electrons", "Hall_density_1e22_per_cm3": 12.4, "Hall_density_per_atom": 2.96, "Hall_mobility_for_each_nm_of_path_cm2_V_s": 0.572}, "PBEsol": {"sign": "as of electrons", "Hall_density_1e22_per_cm3": 8.62, "Hall_density_per_atom": 2.07, "Hall_mobility_for_each_nm_of_path_cm2_V_s": 0.823}, "LAK": {"sign": "as of electrons", "Hall_density_1e22_per_cm3": 8.19, "Hall_density_per_atom": 1.96, "Hall_mobility_for_each_nm_of_path_cm2_V_s": 0.854}, "HSE06": {"sign": "as of electrons", "Hall_density_1e22_per_cm3": 9.79, "Hall_density_per_atom": 2.34, "Hall_mobility_for_each_nm_of_path_cm2_V_s": 0.739}, "r²SCAN with spin–orbit coupling": {"sign": "as of electrons", "Hall_density_1e22_per_cm3": 10.0, "Hall_density_per_atom": 2.4, "Hall_mobility_for_each_nm_of_path_cm2_V_s": 0.617}}, "by_band_in_r²SCAN_for_equal_paths": {"about": "The bands near the Fermi level, upwards in energy, but for those with next to no part. Two that a screw axis sticks together on a face of the zone count as one.", "bands": [{"percent_of_the_conductivity": 10.8, "part_of_the_mean_Hall_coefficient_1e-10_m3_C": 0.424}, {"percent_of_the_conductivity": 73.3, "part_of_the_mean_Hall_coefficient_1e-10_m3_C": 0.466}, {"percent_of_the_conductivity": 15.9, "part_of_the_mean_Hall_coefficient_1e-10_m3_C": -1.4}]}, "magnetoresistance": {"about": "The rise of the resistivity in a field, in % and to no finer than 0.001, for equal paths. It depends only on the field times the path. A mean is over fields and currents along x, y and z. These values have no lab check.", "transverse_mean": {"r²SCAN": {"100 T nm": 1.7, "1000 T nm": 40.0}, "PBEsol": {"100 T nm": 1.6, "1000 T nm": 40.0}, "LAK": {"100 T nm": 1.7, "1000 T nm": 41.0}, "HSE06": {"100 T nm": 1.7, "1000 T nm": 41.0}, "r²SCAN with spin–orbit coupling": {"100 T nm": 1.5, "1000 T nm": 37.0}}, "longitudinal_mean": {"r²SCAN": {"100 T nm": 0.77, "1000 T nm": 14.0}, "PBEsol": {"100 T nm": 0.75, "1000 T nm": 13.0}, "LAK": {"100 T nm": 0.79, "1000 T nm": 14.0}, "HSE06": {"100 T nm": 0.77, "1000 T nm": 14.0}, "r²SCAN with spin–orbit coupling": {"100 T nm": 0.62, "1000 T nm": 12.0}}}, "Fermi_surface": {"r²SCAN": {"rho_lambda_1e-16_ohm_m2": 8.84, "mean_speed_1e5_m_s": 15.7, "ballistic_conductance_1e15_S_m2": {"(001)": 0.781, "(110)": 0.863, "(111)": 0.908}}, "PBEsol": {"rho_lambda_1e-16_ohm_m2": 8.79, "mean_speed_1e5_m_s": 14.2, "ballistic_conductance_1e15_S_m2": {"(001)": 0.787, "(110)": 0.867, "(111)": 0.909}}, "LAK": {"rho_lambda_1e-16_ohm_m2": 8.93, "mean_speed_1e5_m_s": 15.5, "ballistic_conductance_1e15_S_m2": {"(001)": 0.774, "(110)": 0.854, "(111)": 0.896}}, "HSE06": {"rho_lambda_1e-16_ohm_m2": 8.63, "mean_speed_1e5_m_s": 16.4, "ballistic_conductance_1e15_S_m2": {"(001)": 0.803, "(110)": 0.884, "(111)": 0.927}}, "r²SCAN with spin–orbit coupling": {"rho_lambda_1e-16_ohm_m2": 10.1, "mean_speed_1e5_m_s": 14.8, "ballistic_conductance_1e15_S_m2": {"(001)": 0.675, "(110)": 0.756, "(111)": 0.8}}}, "at_0_K": {"Hall_coefficient_1e-10_m3_C": {"r²SCAN": {"equal_mean_free_paths": -0.518, "equal_relaxation_times": -0.427}}, "largest_change_of_a_component_with_finer_meshes_and_sheets_in_r²SCAN": {"equal_mean_free_paths": {"1e-10_m3_C": 0.001, "percent_of_the_largest_component": 0.3}, "equal_relaxation_times": {"1e-10_m3_C": 0.0, "percent_of_the_largest_component": 0.1}}}, "copper_calculated_likewise": {"Hall_coefficient_at_295_K_1e-10_m3_C": {"with_the_phonons'_scattering": {"r²SCAN": -0.399, "PBEsol": -0.389, "RPBE": -0.477}, "equal_mean_free_paths": {"r²SCAN": -0.357, "PBEsol": -0.358, "LAK": -0.35, "HSE06": -0.375}, "equal_relaxation_times": {"r²SCAN": -0.452, "PBEsol": -0.453, "LAK": -0.444, "HSE06": -0.472}}, "transverse_magnetoresistance_at_100_T_nm_percent": {"r²SCAN": 0.027, "PBEsol": 0.027, "LAK": 0.027, "HSE06": 0.028}}, "structure_in_r²SCAN": {"conventional_cell": {"lengths_A": [3.6317, 3.6317, 3.6317], "angles_deg": [90.0, 90.0, 90.0]}, "primitive_vectors_A": [[3.6317, 0.0, 0.0], [0.0, 3.6317, 0.0], [0.0, 0.0, 3.6317]], "fractional_sites": [["Mg", 0.0, 0.0, 0.0], ["Tl", 0.5, 0.5, 0.5]]}, "notes_on_the_results": {"doubts": ["In r²SCAN its bands' parts of the mean Hall coefficient for equal paths nearly cancel, so unequal scattering could change even its sign."]}, "run_times": ["r²SCAN relaxation of the crystal, with a search for lower electronic states, in our DFT code (2 atoms): 20 s on 32 vCPUs (Intel Xeon).", "r²SCAN Fermi sheets at 295 K, with their orbits in a magnetic field, in our DFT code (2 atoms): 253 s on 16 vCPUs (Intel Xeon).", "r²SCAN Fermi sheets at 0 K, with their orbits in a magnetic field, in our DFT code, 2 runs (2 atoms): 34 to 112 s each on 16 vCPUs (Intel Xeon).", "PBEsol Fermi sheets at 295 K, with their orbits in a magnetic field, in our DFT code (2 atoms): 120 s on 16 vCPUs (Intel Xeon).", "LAK Fermi sheets at 295 K, with their orbits in a magnetic field, in our DFT code (2 atoms): 228 s on 16 vCPUs (Intel Xeon).", "HSE06 Fermi sheets at 295 K, with their orbits in a magnetic field, in our DFT code (2 atoms): 140 s on 16 vCPUs (Intel Xeon).", "r²SCAN with spin–orbit coupling Fermi sheets at 295 K, with their orbits in a magnetic field, in our DFT code (2 atoms): 135 s on 16 vCPUs (Intel Xeon).", "r²SCAN phonons and their Hall coefficient, in our DFT code (2 atoms): 250 s on 32 vCPUs (AMD EPYC 9755).", "PBEsol relaxation of the crystal, with a search for lower electronic states, in our DFT code (2 atoms): 26 s on 32 vCPUs (Intel Xeon).", "PBEsol phonons and their Hall coefficient, in our DFT code (2 atoms): 389 s on 32 vCPUs (Intel Xeon).", "RPBE relaxation of the crystal, with a search for lower electronic states, in our DFT code (2 atoms): 15 s on 32 vCPUs (AMD EPYC 9755).", "RPBE phonons and their Hall coefficient, in our DFT code (2 atoms): 254 s on 32 vCPUs (Intel Xeon)."]}